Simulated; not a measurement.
{"step": "Ru(PhEt)(chd)* + O* → Ru(cyclo[C(CHCH3)CHCHCHCHCH])(chd)* + OH*", "abbreviations": {"PhEt": "ethylbenzene, C8H10", "chd": "1,3-cyclohexadiene, C6H8"}, "face": "Ru(0001)", "about": "Part of a network of reactions for the thermal atomic layer deposition of Ru on itself. The slab was cut from the crystal at rev-vdW-DF2's lattice (a = 2.711, c = 4.276 Å), and is 6.4 Å thick, with its lowest 50% of atoms held. In rev-vdW-DF2's tests of this slab with Cl, CO and an adatom, a finer k-mesh than the energies' moved an energy of adsorption by up to 0.01 eV (0.5%), a wider cell (where the site was the same) by 0.01 eV (0.6%), and more held layers by 0.07 eV (3.3%), where the percentages are of those energies' mean size.", "method": "Plane-wave PAW DFT in our DFT code. rev-vdW-DF2 made the structures and vibrations, from starts that learned potentials proposed, and r²SCAN+rVV10, optB88-vdW and RPBE are single points on those structures. optB88-vdW is close kin to rev-vdW-DF2, so their agreement shows little, and RPBE has no dispersion, so it binds large fragments too weakly. A star marks what is adsorbed. Each fragment is alone in its cell on a clean face, where a film that grows is crowded and rough. Energies are electronic, with no zero-point energy unless they say so. The slab is Ru100, with its lowest 50 atoms held, in a cell of 1.59 nm² by 27.5 Å, with a dipole correction. Its k-mesh is 2×2 shifted for structures and 3×3 shifted for energies, which are extrapolated from a Gaussian smearing of 0.2 eV. Each energy had a search for lower electronic states. rev-vdW-DF2's also tested for a magnet, and the other methods have spin only where it found one. Wavenumbers are with the slab held still, so by the reduced mass the stretch of a bond to one of its atoms is too low, by up to about half where that atom is much the lighter. Reactants and products are each at their lowest found, and apart, from runs that aren't among those timed here. For a metal complex that any cycle doses, a whole silane, H2, O2, O3 and N2O, that is only among the forms in which it lands from the gas. Atoms count as bonded within 1.22 times the sum of their covalent radii plus 0.1 Å, and hollows of different stacking aren't told apart.", "search": "The learned potential PET-MAD began 18 scans and 40 guesses with the bonds half made, and refined the lowest, which it also tried at 24 other places. Another learned potential climbed from 32 copies of the lowest tops. DFT tried 3 of the lowest paths, and a lower one may exist. Moves between sites and conformers are taken to be faster than the step. One calculator jumped between all these structures, which is the likely cause of any warning on its trajectory's energy.", "known_errors": ["Against 15 barriers of small molecules on Ru, Rh, Ir and NiAl, derived from measurements (three are those of functionals that match molecular beams, one of them RPBE), the mean absolute error was 0.41 eV (46% of the mean size) in rev-vdW-DF2, 0.50 (55%) in r²SCAN+rVV10, 0.35 (39%) in optB88-vdW and 0.16 (18%) in RPBE. On average rev-vdW-DF2 put the 7 from the gas 0.56 eV (77%) too low, the 5 splittings on the surface 0.29 eV (31%) too low and the 3 recombinations 0.28 eV (22%) too high. In rev-vdW-DF2, 29 differences between them of over 0.2 eV (0.87 on average) were 58% off, and 86% had the right sign. So rev-vdW-DF2 missed our pass mark (0.2 eV and 25%, with differences under 50% off and 85% right in sign). RPBE met it. Trends between faces are barely tested. No measured case had a halogen, a precursor or a large ligand, or was on Mo or a silicide.", "In all 26 whole reactions that were checked against tabulated enthalpies (of metal halides, carbonyls and RuO₄), all four methods put the way from the gaseous precursor to the film too far uphill, by a mean 1.6 to 1.9 eV a molecule (47% to 57% of the mean size). Their spread doesn't show this error, and how it's shared among the steps is unknown.", "A random 162 steps were searched again on PET-MAD alone, about three times as hard and from another seed. In rev-vdW-DF2 its top was over 0.1 eV lower (about 14% of a typical barrier) in 24, and that much higher in 11. Only 10 of the lower ones were converged saddles that lead to the products, and those were at most 0.5 eV lower.", "As a test of the program alone, VASP made r²SCAN+rVV10 single points on the same structures for 1099 steps of smaller fragments without spin. Its barriers differed from our DFT code's by a mean 0.004 eV (0.6% of their mean size), and by at most 0.03."], "outcome": "The top is a saddle that was converged on DFT's forces, with a negative curvature along its mode. DFT relaxations from its two sides gave the structures before and after it. Those could stop at 0.05 eV/Å, so either may be a shelf and no true minimum.", "top_above_the_reactants_eV": {"rev-vdW-DF2": 1.38, "r²SCAN+rVV10": 1.51, "optB88-vdW": 1.46, "RPBE": 1.55, "range": "0.17 eV, 12% of their mean size (0.13 eV without RPBE)"}, "reaction_energy_eV": {"rev-vdW-DF2": -1.93, "r²SCAN+rVV10": -2.13, "optB88-vdW": -1.79, "RPBE": -0.7, "range": "1.43 eV, 87% of their mean size (0.34 eV without RPBE)", "signs": "agree"}, "rates": {"about": "By transition-state theory, at kT/h over the highest in free energy of the top and the two sides, with no tunnelling, diffusion or count of equivalent paths. Where two fragments meet, a constant is per site, and is to be multiplied by both coverages. The adsorbate's atoms vibrate harmonically on a rigid slab, with imaginary modes and those under 50 cm⁻¹ raised to that, which understates the entropy of what is loosely bound.", "°C": [200, 300, 400], "forward": {"rev-vdW-DF2_zero_point_change_to_the_top_eV": -0.16, "rev-vdW-DF2_prefactor_over_the_top_at_300_°C_per_s": "9.5e+12", "log10_rate_constant_per_s": {"rev-vdW-DF2": [-0.2, 2.2, 3.9], "r²SCAN+rVV10": [-1.5, 1.1, 2.9], "optB88-vdW": [-0.9, 1.6, 3.3], "RPBE": [-1.9, 0.7, 2.6], "range": [1.7, 1.5, 1.3], "range_without_RPBE": [1.3, 1.1, 1.0]}}, "backward": {"rev-vdW-DF2_zero_point_change_to_the_top_eV": -0.04, "rev-vdW-DF2_prefactor_over_the_top_at_300_°C_per_s": "4.6e+13", "log10_rate_constant_per_s": {"rev-vdW-DF2": [-21.3, -15.2, -10.9], "r²SCAN+rVV10": [-24.7, -18.0, -13.3], "optB88-vdW": [-20.6, -14.6, -10.4], "RPBE": [-9.9, -5.8, -2.9], "range": [14.8, 12.2, 10.4], "range_without_RPBE": [4.1, 3.4, 2.9]}}}, "in_rev-vdW-DF2": {"apart": {"Ru(PhEt)(chd)*": "C to 1 Ru (×4)", "O*": "O to 3 Ru", "Ru(cyclo[C(CHCH3)CHCHCHCHCH])(chd)*": "Ru to 4 Ru; C to 1 Ru (×8); C to 2 Ru; H to 1 Ru", "OH*": "O to 3 Ru"}, "along_the_path": {"before": {"eV_against_the_top_on_the_structures_mesh": -1.04, "parting_C6–H8_Å": 1.14, "forming_H8–O34_Å": 2.72, "bonded": "C to 1 Ru (×3); O to 3 Ru"}, "top": {"eV_against_the_top_on_the_structures_mesh": 0.0, "parting_C6–H8_Å": 1.44, "forming_H8–O34_Å": 1.35, "bonded": "C to 1 Ru (×4); H to 1 Ru; O to 2 Ru"}, "after": {"eV_against_the_top_on_the_structures_mesh": -1.03, "parting_C6–H8_Å": 3.52, "forming_H8–O34_Å": 0.97, "bonded": "C to 1 Ru (×4); O to 3 Ru"}}, "at_the_top": {"bonds_to_the_slab_Å": {"C6–Ru(s)": [2.42], "H8–Ru(s)": [1.99], "C10–Ru(s)": [2.24], "C14–Ru(s)": [2.24], "C18–Ru(s)": [2.24], "O34–Ru(s)": [2.02, 2.04]}, "own_bonds_Å": {"C2–C6": 1.53, "Ru1–C9": 2.29, "C6–C9": 1.48, "Ru1–C10": 2.31, "C9–C10": 1.47, "Ru1–C12": 2.25, "C10–C12": 1.46, "Ru1–C14": 2.27, "C12–C14": 1.46, "Ru1–C16": 2.25, "C14–C16": 1.46, "Ru1–C18": 2.3, "C9–C18": 1.47, "C16–C18": 1.46, "Ru1–C20": 2.14, "Ru1–C22": 2.13, "C20–C22": 1.43, "Ru1–C24": 2.15, "C22–C24": 1.44, "C24–C26": 1.52, "C26–C29": 1.54, "Ru1–C32": 2.15, "C20–C32": 1.43, "C29–C32": 1.52}, "bader_charge_e": -0.84, "bader_charges_e": {"Ru1": 0.62, "C2": 0.02, "C6": -0.17, "C9": -0.07, "C10": -0.18, "C12": -0.15, "C14": -0.18, "C16": -0.15, "C18": -0.17, "C20": -0.1, "C22": -0.1, "C24": -0.1, "C26": 0.06, "C29": 0.06, "C32": -0.1, "O34": -0.92}, "work_function_eV": {"clean": 5.29, "with_it": 4.18}, "d_band_centre_of_the_bonded_atoms_when_clean_eV": -1.46, "largest_move_of_a_slab_atom_Å": 0.08, "wavenumbers_cm-1": "1486i 33 39 51 63 72 82 102 121 140 150 173 205 231 251 264 278 286 304 318 372 391 404 431 437 460 464 502 513 515 550 559 565 608 708 741 780 783 789 801 816 830 842 857 862 863 890 892 918 934 940 951 986 995 1005 1012 1034 1052 1058 1076 1088 1095 1123 1155 1163 1222 1225 1240 1249 1284 1298 1298 1311 1347 1351 1354 1371 1383 1395 1411 1417 1422 1432 1439 1450 2878 2898 2911 2933 2952 2962 2972 3010 3014 3023 3025 3034 3052 3064 3064 3078 3082", "structure_Å": "Ru1 0.00 0.00 4.01; C2 -2.35 2.96 3.25; H3 -3.32 3.43 3.45; H4 -1.83 2.79 4.20; H5 -1.77 3.69 2.66; C6 -2.54 1.64 2.50; H7 -3.28 1.00 3.01; H8 -3.63 2.14 1.69; C9 -1.30 0.86 2.33; C10 0.01 1.50 2.25; H11 0.10 2.54 2.54; C12 1.23 0.69 2.26; H13 2.18 1.19 2.44; C14 1.19 -0.77 2.24; H15 2.06 -1.34 2.54; C16 -0.13 -1.39 2.26; H17 -0.20 -2.47 2.44; C18 -1.36 -0.61 2.25; H19 -2.29 -1.10 2.55; C20 -0.21 0.97 5.91; H21 -0.66 1.96 6.00; C22 -1.00 -0.21 5.88; H23 -2.09 -0.17 5.95; C24 -0.27 -1.41 5.60; H25 -0.86 -2.31 5.38; C26 1.07 -1.67 6.27; H27 1.58 -2.49 5.74; H28 0.90 -2.03 7.30; C29 1.93 -0.40 6.27; H30 2.24 -0.12 7.30; H31 2.87 -0.56 5.71; C32 1.19 0.76 5.64; H33 1.79 1.66 5.45; O34 -4.80 2.78 1.54; Ru(s) -2.62 1.55 0.08; Ru(s) 0.11 1.57 0.01; Ru(s) 1.47 -0.83 0.01; Ru(s) -1.29 -0.84 0.03; Ru(s) -5.37 1.55 0.05; Ru(s) -4.02 3.91 0.04"}}, "notes": ["Ru(PhEt)(chd)* is taken as it lands from the gas, with no full bond from its Ru to the slab. A form with one may be much lower, and may be the one in which it lands on another face.", "Whatever has over nine atoms other than H is in a wider cell than the rest. Each energy is taken against its own cell's clean slab."], "doubts": ["Some of these results are doubtful; see the notes after them."], "notes_on_the_results": {"doubts": ["Ru(cyclo[C(CHCH3)CHCHCHCHCH])(chd)* has a ring that lies on the slab, and holds its Ru by only one carbon, so it's well on the way to splitting."]}, "run_times": ["a search for a fragment's poses with the learned potential PET-MAD (133 atoms): 677 s on 16 vCPUs (AMD EPYC).", "a search for a step's saddles with the learned potential PET-MAD (134 atoms): 2,950 s on 16 vCPUs (AMD EPYC).", "rev-vdW-DF2 search for a saddle and its ends in our DFT code, with the learned potential PET-MAD choosing the steps, 2 runs (134 atoms): 2,042 to 3,170 s each on 16 vCPUs (AMD EPYC).", "rev-vdW-DF2 relaxation of a slab in our DFT code (100 atoms): 82 s on 16 vCPUs (AMD EPYC).", "rev-vdW-DF2 single point on a slab in our DFT code, with a search for lower electronic states, 3 runs (100 to 134 atoms): 43 to 1,266 s each on 16 vCPUs (AMD EPYC).", "r²SCAN+rVV10 single point on a slab in our DFT code, with a search for lower electronic states, 2 runs (100 to 134 atoms): 330 to 469 s each on 16 vCPUs (AMD EPYC).", "optB88-vdW single point on a slab in our DFT code, with a search for lower electronic states, 2 runs (100 to 134 atoms): 94 to 198 s each on 16 vCPUs (AMD EPYC).", "RPBE single point on a slab in our DFT code, with a search for lower electronic states, 2 runs (100 to 134 atoms): 73 to 156 s each on 16 vCPUs (AMD EPYC).", "searches for saddles and their ends with a learned potential, and not DFT (134 atoms): 21 s on one shared H100.", "rev-vdW-DF2 force constants of an adsorbate by finite differences in our DFT code, 6 runs (134 atoms): 1,369 to 2,329 s each on 16 vCPUs (AMD EPYC)."]}